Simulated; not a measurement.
{"formula": "Co4Ga3Sn", "space_group": "R-3m", "property": "relaxed structure and formation energy", "method": {"name": "r²SCAN", "program": "dft", "known_error": "On magnetic metals in our tests, it missed measured formation enthalpies by 0.08 eV per atom and volumes by 2% on average. Its competing phases and elements may have used one too. Put on one zero, their energies agreed within 0.13 meV per atom in nine of ten, but about one magnetic run in fifty ended in another state."}, "notes": ["A learned potential took the relaxation's first steps, and DFT finished it. No distortion of lower symmetry was looked for, except any that an order of spins or orbitals brings, so the crystal may be unstable against one.", "The values with spin–orbit coupling rest on a further run, with no atom moved and the spins started along c. All the others leave it out.", "The hull is built from a list of measured and predicted phases of these elements, in the same method. Most of those were relaxed by a learned potential and then loosely by DFT, which in a few left the potential's cell as it was.", "In our tests the cohesive energies of 22 transition metals missed by 0.4 eV per atom on average, and a compound carries its elements' errors in proportion.", "The states at the Fermi level are averaged over about 0.1 eV.", "A label such as Co1 counts that element's sites, in the structure's order.", "Our list of phases has no other structure of this formula, so none was compared.", "r²SCAN puts the magnetic metals Cr, Fe and Co too low in energy beside many of their compounds, so one that has been made can seem unstable, most of all where that element is among its competing phases. In our tests, the formation energies of CoSb, Co₂P, Zr₂Co, HfCo₂, FeGe, FeSi and Cr₃Si lay about 0.1 to 0.2 eV per atom above measured ones, but those of Pt's alloys with Cr or Fe (CrPt₃, FePt, FePt₃ and Fe₃Pt) lay about as far below. r²SCAN puts grey tin, the reference for Sn, about 0.1 eV per atom too far below white tin, the metal (against the real difference in Mehl et al., arXiv:2010.07168). So a metal's formation energy can be about 0.1 eV too high for each Sn atom, as our fit to measured intermetallics also finds, with a wide scatter. That changes its energy above the hull only where elemental Sn is a competing phase.", "r²SCAN can give a metal moments that are too large, or that the real one lacks, and can choose the wrong order."], "caution": "Some of these results are doubtful; see the notes after them.", "structure": {"cell": {"a": 4.119, "c": 20.573}, "sites": [["Co", "6c", 0, 0, 0.1196], ["Co", "6c", 0, 0, 0.3725], ["Ga", "3a", 0, 0, 0], ["Ga", "6c", 0, 0, 0.2536], ["Sn", "3b", 0, 0, 0.5]], "relaxed_in": "r²SCAN", "before_relaxation": {"source": "a calculated one from the Alexandria database", "space_group": "R-3m", "cell": {"a": 4.155, "c": 20.705}, "sites": [["Co", "6c", 0, 0, 0.1196], ["Co", "6c", 0, 0, 0.373], ["Ga", "3a", 0, 0, 0], ["Ga", "6c", 0, 0, 0.254], ["Sn", "3b", 0, 0, 0.5]]}}, "values": {"formation_energy_eV_per_atom": -0.046, "energy_above_hull_meV_per_atom": 96, "cohesive_energy_eV_per_atom": 3.88, "band_gap_eV": 0.0, "states_at_fermi_level_per_eV_per_atom": 0.28, "unenhanced_sommerfeld_coefficient_mJ_per_K2_per_mol_of_atoms": 0.66, "density_g_per_cm3": 9.29, "volume_Å3_per_atom": 12.59, "magnetic_order": "antiferromagnetic", "kind_of_order_is_decided_in_this_method": false, "net_moment_μB_per_formula_unit": 0.0, "formation_energy_with_spin_orbit_eV_per_atom": -0.046, "band_gap_with_spin_orbit_eV": 0.0, "states_at_fermi_level_with_spin_orbit_per_eV_per_atom": 0.28, "dimensions_of_bonding": 3, "is_polar": false, "nearest_neighbours_Å": {"Co–Ga": 2.45, "Co–Sn": 2.57}, "neighbours": {"Co1": "5 Ga (1 at 2.46, 3 at 2.52 and 1 at 2.76 Å), 3 Sn at 2.57 Å and 3 Co at 2.90 Å", "Co2": "7 Ga (1 at 2.45, 3 at 2.51 and 3 at 2.52 Å), 1 Sn at 2.62 Å and 6 Co (3 at 2.87 and 3 at 2.90 Å)", "Ga1": "8 Co (2 at 2.46 and 6 at 2.51 Å) and 6 Ga at 2.89 Å", "Ga2": "8 Co (1 at 2.45, 6 at 2.52 and 1 at 2.76 Å), 3 Ga at 2.89 Å and 3 Sn at 2.98 Å", "Sn": "8 Co (6 at 2.57 and 2 at 2.62 Å) and 6 Ga at 2.98 Å"}, "lowest_mixture_of_other_formulas": [{"formula": "CoGa", "space_group": "Pm-3m", "share_of_atoms": 0.75, "formation_energy_eV_per_atom": -0.189, "structure_is_from": "the Materials Project"}, {"formula": "Co", "share_of_atoms": 0.125}, {"formula": "Sn", "share_of_atoms": 0.125}], "energy_above_that_mixture_meV_per_atom": 96}, "notes_on_the_results": {"notes": ["The formation energy is relative to ferromagnetic fcc Co (lower in r²SCAN than its usual form), α-Ga and grey Sn.", "The magnetic order is undecided, since the lowest states are too close to rank with confidence."]}, "run_times": {"relaxation_and_ground_state": ["The learned potential PET-OMat, first guess at the structure, which DFT may not use (8 atoms): 8 s on 4 vCPUs (AMD EPYC).", "r²SCAN single point, 16 runs: from 7 s (8 atoms, 108 k-points, spin-polarised) to 79 s (16 atoms, 250 k-points, spin-polarised, light settings) on 4 vCPUs, summing to 8.5 min.", "r²SCAN single point (16 atoms, 432 k-points, spin-polarised): 14 s on 16 vCPUs (Intel Xeon).", "r²SCAN relaxation, 3 runs (spin-polarised): from 11 s (8 atoms, 392 k-points, 6 steps) to 35 s (16 atoms, 432 k-points, 4 steps) on 16 vCPUs, summing to 66 s.", "r²SCAN relaxation (16 atoms, 200 k-points, spin-polarised, 6 steps): 52 s on 4 vCPUs (Intel Xeon Platinum 8259CL).", "r²SCAN single point, 7 runs (spin-polarised, light settings): from 28 s (16 atoms, 256 k-points) to 4.6 min (8 atoms, 500 k-points) on 4 vCPUs, summing to 14 min.", "r²SCAN single point with band energies (16 atoms, 432 k-points, bands at 111 k-points, spin-polarised): 43 s on 4 vCPUs (AMD EPYC 9R45).", "r²SCAN single point with density of states (16 atoms, 98 k-points, 784-point k-mesh for the density of states, spin-polarised): 29 s on 4 vCPUs (AMD EPYC 9R45).", "r²SCAN+SOC single point with density of states (16 atoms, 98 k-points, 784-point k-mesh for the density of states): 15 min on 4 vCPUs (AMD EPYC 9R14).", "Together these used 3.0 vCPU-hours."]}}